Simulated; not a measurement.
{"formula": "Pd4AgS", "space_group": "C2/c", "property": "relaxed structure and formation energy", "method": {"name": "r²SCAN", "program": "dft", "known_error": "On alloys and other crystals with few anions or none in our tests, it missed measured formation enthalpies by 0.05 eV per atom and volumes by 1.5% on average. Its competing phases and elements may have used any of our builds. Put on one zero, their energies agreed within 0.13 meV per atom in nine of ten, but about one magnetic run in fifty ended in another state."}, "notes": ["A learned potential took the relaxation's first steps, and DFT finished it. No distortion of lower symmetry was looked for, except any that an order of spins or orbitals brings, so the crystal may be unstable against one.", "The hull is built from a list of measured and predicted phases of these elements, in the same method. Most of those were relaxed by a learned potential and then loosely by DFT, which in a few left the potential's cell as it was.", "In our tests the cohesive energies of 22 transition metals missed by 0.4 eV per atom on average, and a compound carries its elements' errors in proportion.", "The states at the Fermi level are averaged over about 0.1 eV.", "A label such as Pd1 counts that element's sites, in the structure's order.", "The formation energy is relative to fcc Pd (ferromagnetic in r²SCAN, unlike the real metal; the moments lower that metal by about 10 meV per Pd atom), fcc Ag and orthorhombic S₈.", "Our list of phases has no other structure of this formula, so none was compared."], "values": {"formation_energy_eV_per_atom": -0.132, "energy_above_hull_meV_per_atom": 78, "cohesive_energy_eV_per_atom": 3.84, "band_gap_eV": 0.0, "states_at_fermi_level_per_eV_per_atom": 0.48, "unenhanced_sommerfeld_coefficient_mJ_per_K2_per_mol_of_atoms": 1.14, "density_g_per_cm3": 9.8, "volume_Å3_per_atom": 15.97, "magnetic_order": "none", "dimensions_of_bonding": 3, "is_polar": false, "nearest_neighbours_Å": {"Pd–S": 2.29, "Pd–Ag": 2.76}, "neighbours": {"Pd1": "1 S at 2.30 Å, 6 Pd at 2.76 to 2.89 Å and 3 Ag (1 at 2.84, 1 at 2.96 and 1 at 3.05 Å)", "Pd2": "2 S at 2.29 and 2.30 Å (112° apart), 2 Ag at 2.76 and 2.88 Å and 5 Pd (1 at 2.85, 2 at 2.86 and 2 at 3.00 Å)", "Ag": "10 Pd at 2.76 to 3.05 Å and 2 Ag at 2.92 Å [anticuboctahedron]", "S": "6 Pd (2 at 2.29 and 4 at 2.30 Å) [SPd₆ octahedron, angles 77 to 103°]"}, "lowest_mixture_of_other_formulas": [{"formula": "Pd6Ag2S", "space_group": "Fm-3m", "share_of_atoms": 0.5, "formation_energy_eV_per_atom": -0.165, "structure_is_from": "Alexandria"}, {"formula": "Pd3AgS", "space_group": "Pa-3", "share_of_atoms": 0.278, "formation_energy_eV_per_atom": -0.244, "structure_is_by_analogy": true}, {"formula": "Pd3S", "space_group": "Cmcm", "share_of_atoms": 0.222, "formation_energy_eV_per_atom": -0.27, "structure_is_from": "the Materials Project"}], "energy_above_that_mixture_meV_per_atom": 78}, "structure": {"cell": {"a": 13.428, "b": 5.316, "c": 5.484, "beta": 101.73}, "sites": [["Pd", "8f", 0.0885, 0.0849, 0.9368], ["Pd", "8f", 0.1774, 0.3861, 0.6057], ["Ag", "4e", 0, 0.4049, 0.25], ["S", "4c", 0.25, 0.25, 0]], "relaxed_in": "r²SCAN", "before_relaxation": {"source": "a calculated one from the Alexandria database", "space_group": "C2/c", "cell": {"a": 13.547, "b": 5.358, "c": 5.529, "beta": 101.77}, "sites": [["Pd", "8f", 0.0887, 0.0848, 0.9362], ["Pd", "8f", 0.1779, 0.3865, 0.6057], ["Ag", "4e", 0, 0.4053, 0.25], ["S", "4c", 0.25, 0.25, 0]]}}, "notes_on_the_results": {"notes": ["No lower state came from starting with parallel spins."]}, "run_times": {"relaxation_and_ground_state": ["The learned potential PET-MAD, first guess at the structure, which DFT may not use (12 atoms): 12 s on 4 vCPUs (AMD EPYC).", "r²SCAN single point, 2 runs (12 atoms): 21 s (50 k-points, spin-polarised) and 25 s (192 k-points, light settings) on 4 vCPUs (Intel Xeon).", "r²SCAN single point, 3 runs (12 atoms): from 13 s to 18 s (both of those: 192 k-points, spin-polarised, light settings) on 16 vCPUs (Intel Xeon), summing to 48 s.", "r²SCAN relaxation (12 atoms, 243 k-points, 6 steps): 24 s on 16 vCPUs (Intel Xeon).", "r²SCAN single point with band energies (12 atoms, 240 k-points, bands at 341 k-points): 45 s on 16 vCPUs (Intel Xeon).", "Together these used 35 vCPU-minutes."]}}